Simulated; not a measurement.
{"formula": "Ti2TaCo3", "space_group": "P4/mmm", "property": "optical response and colour of a metal", "method": {"name": "r²SCAN", "program": "dft", "known_error": "In our tests on 21 metals, its reflectance near 633 nm missed the measured one by 4 percentage points in the median, but by 19 to 28 in copper, TiN and AuAl₂, and in an earlier test by 38 in VN."}, "notes": ["The spectrum is that of independent particles, without local fields or spin–orbit coupling. The free electrons' damping isn't calculated, but taken as 0.1 eV. The transitions between bands are smeared by 0.1 eV, and their lifetimes, which would smooth peaks and dips, are left out.", "A reflectance is a flat surface's at normal incidence, and the colour is that of its mirror reflection in daylight. They and ε are means over polarisations. The film is free-standing and has that mean ε, and the sunlight is AM1.5G. The sphere is far smaller than the wavelength, and a value for a range is a mean over photon energy.", "These are the figures of the magnetic order that is given, and can change much with that order. The plasma energy and colour can be far off if the moments are false.", "The lowest plasmon is taken as the first energy at which ε₁ rises through zero with an ε₂ under 2, or under 5 if that zero is sharp. The strongest peak of energy loss can lie far higher. Over 8 eV ε₁ often grazes zero, so the plasmon can be many eV wide, and another zero could have counted. Its energy hasn't been tested against measurement.", "The remaining notes are on the crystal's structure and ground state.", "r²SCAN puts the magnetic metals Cr, Fe and Co too low in energy beside many of their compounds, so one that has been made can seem unstable, most of all where that element is among its competing phases.", "r²SCAN can give a metal moments that are too large, or that the real one lacks, and can choose the wrong order."], "structure": {"cell": {"a": 3.015, "c": 9.06}, "sites": [["Ti", "2g", 0, 0, 0.3364], ["Ta", "1a", 0, 0, 0], ["Co", "1d", 0.5, 0.5, 0.5], ["Co", "2h", 0.5, 0.5, 0.1742]], "relaxed_in": "r²SCAN", "starting_structure": "a calculated one from the Alexandria database"}, "values": {"unscreened_plasma_energy_of_free_electrons_eV": 3.85, "least_unscreened_plasma_energy_over_polarisations_eV": 3.52, "polarisation_of_plasmon_and_onset": "across c", "lowest_plasmon_eV": 16.25, "interband_onset_eV": null, "reflectance_percent": {"450 nm": 52, "550 nm": 48, "633 nm": 48, "650 nm": 48}, "permittivity_at_633_nm": {"ε1": 12, "ε2": 19}, "interband_ε2": {"0.5 eV": 49, "0.75 eV": 30, "1 eV": 20, "1.25 eV": 16, "1.5 eV": 16, "2 eV": 19, "3 eV": 25, "5 eV": 10}, "colour_CIELAB": {"L*": 75, "a*": 1, "b*": -3, "C*": 3}, "sunlight_absorbed_by_an_opaque_piece_percent": 48, "daylight_through_a_10_nm_film_percent": 22, "width_of_hyperbolic_range_eV": 0.0, "absorption_of_a_small_sphere_in_water_um2_per_um3": {"400 to 700 nm": 8.4, "700 to 1350 nm": 5.8}, "mean_interband_ε2_from_800_to_2500_nm": 24}, "ground_state": {"method": "r²SCAN", "program": "dft", "energy_above_hull_meV_per_atom": 6, "magnetic_order": "ferromagnetic"}, "notes_on_the_results": {"notes": ["The free electrons' plasma energy is 3.85 eV (4.0 across c and 3.5 along c). The plasmon is given for light polarised across c, where the crystal conducts best. That polarisation's ε₁ first rises through zero at 1.05 eV, but with an ε₂ of 20 that is too damped to count as a plasmon. The lowest zero that is sharp, or has little loss, is the plasmon at 16.25 eV.", "Up to 8 eV, the mean ε₂ of the transitions between bands has a local peak of 26 at 3.2 eV. For light polarised across c, the ε₂ of the transitions between bands is already over 1 at 0.3 eV, the lowest energy that is looked at, so no onset is given. A clear window, in which it stays under 1 just above the plasmon, is looked for only where the plasmon lies under 5 eV.", "The absorption of a small sphere of it in water has no strong, clear peak between 0.5 and 5 eV, but rises to 50 μm² per μm³ by 5 eV. The sphere's plasmon needs ε₁ near −3.5 and a small ε₂.", "From 1.06 eV to 1.12 eV, ε₁ is negative for one polarisation and positive for another. But to count as hyperbolic it has to be larger in size than ε₂ in both, and no such range is 0.05 eV wide. Within that stretch it comes nearest at 1.10 eV, where ε is 1.2 + 20i across c and −1.5 + 18i along c."]}, "run_times": {"this_property": ["r²SCAN single point with independent-particle optics (6 atoms, 1,024 k-points, 105 bands, k·p interpolation between the k-points, spin-polarised): 2.4 min on 4 vCPUs (AMD EPYC)."]}}